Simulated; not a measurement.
{"formula": "AuAlS2", "space_group": "R-3m", "property": "phonon spectrum", "method": {"name": "harmonic phonons by finite displacements in r²SCAN", "program": "The DFT code for the forces and phonopy 4.13 for the interpolation, with our own scripts for the force constants and sums", "known_error": "In our tests of r²SCAN on insulators without moments, the highest optical frequency at Γ, without any longitudinal shift, was typically 1.3% from the measured one (91 crystals) and the entropy at 298 K 1.2% (62), with nine in ten within about 6 and 4%, but one soft polar mode was 30% too low."}, "notes": ["The force constants are from frozen waves at 8 distinct wavevectors, on a superlattice that is at least 14 Å across.", "The LO–TO splitting is from Born charges and ε∞ found by perturbation theory with r²SCAN.", "The optical frequencies at Γ are without the shift of the longitudinal modes.", "The sums over the modes are given whether or not the crystal survives to each temperature, and leave out anharmonicity and thermal expansion.", "An instability between the calculated wavevectors could be missed, as could a weak one to a uniform strain.", "The Debye temperature is that of a Debye spectrum with the same mean frequency, and can lie far from the usual one, which rests on the sound waves.", "The dispersion's lines are in the reciprocal axes of the conventional cell, and run from Γ up to the wave that doubles the primitive cell. A point with * is interpolated, which is least sure for the lowest branches, and can make a real mode imaginary. At ζ = 0 the longitudinal modes have their shift for that direction.", "Wavevectors q are in the reciprocal axes of the conventional cell.", "The values leave out spin–orbit coupling.", "The remaining notes are on the crystal's structure and ground state.", "The gap in r²SCAN is typically 20 to 30% too narrow, by our tests."], "values": {"has_imaginary_modes": false, "highest_frequency_cm-1": 504, "optical_frequencies_at_gamma_cm-1": [92, 92, 207, 207, 269, 352, 352, 448, 469], "highest_longitudinal_frequency_at_gamma_cm-1": 504, "frequencies_at_zone_boundary_cm-1": {"q = (0, 0, 3/2)": [35, 35, 52, 52, 121, 225, 225, 252, 344, 344, 442, 504], "q = (0, 1/2, 1)": [36, 51, 101, 154, 192, 224, 307, 340, 350, 352, 396, 440], "q = (1/2, 0, 1/2)": [42, 44, 103, 146, 184, 246, 320, 327, 343, 356, 388, 462]}, "dispersion_cm-1": {"(ζ, 0, 0)": {"ζ = 0": [0, 0, 0, 92, 93, 207, 207, 269, 351, 431, 448, 469], "ζ = 3/8*": [44, 44, 82, 143, 201, 234, 286, 323, 347, 363, 397, 459], "ζ = 3/4": [44, 45, 99, 114, 206, 226, 239, 297, 340, 375, 424, 457], "ζ = 9/8*": [43, 47, 82, 97, 118, 222, 235, 266, 346, 374, 441, 472], "ζ = 3/2": [36, 51, 101, 154, 192, 224, 307, 340, 350, 352, 396, 440]}, "(ζ, ζ, 0)": {"ζ = 0": [0, 0, 0, 92, 93, 207, 207, 269, 351, 431, 448, 469], "ζ = 1/6*": [42, 44, 61, 154, 216, 222, 252, 294, 344, 388, 409, 453], "ζ = 1/4": [42, 44, 89, 184, 219, 255, 300, 306, 340, 351, 406, 441], "ζ = 1/3*": [38, 46, 100, 186, 259, 264, 301, 307, 332, 333, 414, 428], "ζ = 1/2": [36, 51, 101, 154, 192, 224, 307, 340, 350, 352, 396, 440]}, "(0, 0, ζ)": {"ζ = 0": [0, 0, 0, 92, 92, 207, 207, 269, 351, 351, 448, 504], "ζ = 3/8*": [10, 10, 43, 87, 87, 210, 210, 268, 350, 350, 447, 504], "ζ = 3/4*": [19, 19, 75, 75, 81, 217, 217, 262, 348, 348, 445, 504], "ζ = 9/8*": [29, 29, 60, 60, 110, 222, 222, 256, 345, 345, 443, 504], "ζ = 3/2": [35, 35, 52, 52, 121, 225, 225, 252, 344, 344, 442, 504]}}, "density_of_states": {"bin_width_cm-1": 40, "percent_of_modes": [5, 14, 8, 4, 7, 10, 8, 9, 15, 5, 9, 6, 0]}, "mean_frequency_cm-1": 242, "mean_frequency_by_element_cm-1": {"Au": 74, "Al": 292, "S": 301}, "debye_temperature_of_the_mean_frequency_K": 465, "widest_gap_cm-1": 0, "zero_point_energy_meV_per_atom": 45.1, "vibrational_free_energy_meV_per_atom": {"50 K": 44, "100 K": 40, "200 K": 24, "298 K": -2, "600 K": -120, "1000 K": -336}, "vibrational_entropy_J_per_K_mol_atoms": {"50 K": 4.6, "100 K": 10.4, "200 K": 20.9, "298 K": 29.0, "600 K": 45.2, "1000 K": 57.6}, "isochoric_heat_capacity_J_per_K_mol_atoms": {"50 K": 6.0, "100 K": 11.4, "200 K": 18.8, "298 K": 21.7, "600 K": 24.1, "1000 K": 24.6}, "isochoric_specific_heat_at_298_K_J_per_g_K": 0.302, "mean_on_site_force_constant_N_per_m": {"Au": 116, "Al": 152, "S": 191}, "rms_displacement_along_one_axis_at_298_K_Å": {"Au": 0.123, "Al": 0.087, "S": 0.081}, "rms_displacement_along_one_axis_at_0_K_Å": {"Au": 0.04, "Al": 0.051, "S": 0.046}, "rms_displacement_by_axis_at_298_K_Å": {"Au": {"c": 0.072, "perpendicular to c": 0.142}, "Al": {"c": 0.09, "perpendicular to c": 0.086}, "S": {"c": 0.07, "perpendicular to c": 0.087}}}, "structure": {"cell": {"a": 3.541, "c": 21.426}, "sites": [["Au", "3a", 0, 0, 0], ["Al", "3b", 0, 0, 0.5], ["S", "6c", 0, 0, 0.1074]], "relaxed_in": "r²SCAN", "starting_structure": "a calculated one from the Open Quantum Materials Database"}, "ground_state": {"method": "r²SCAN", "program": "dft", "energy_above_hull_meV_per_atom": 0, "magnetic_order": "none"}, "notes_on_the_results": {"notes": ["The zone's boundary is listed only where a wave doubles the cell. The softest mode there has 67% of its kinetic energy on S and 33% on Al, and moves the atoms mostly perpendicular to c.", "The spectrum has no gap wider than 6 cm⁻¹."]}, "run_times": {"this_property": ["r²SCAN single point, 19 runs: from 9 s (4 atoms, 512 k-points) to 39 s (8 atoms, 256 k-points) on 4 vCPUs (AMD EPYC), summing to 7.4 min.", "r²SCAN single point, 15 runs (16 atoms, 128 k-points): 11 to 38 s each on 16 vCPUs, summing to 4.8 min.", "r²SCAN DFPT permittivity and Born charges with their ground state (4 atoms, 242 k-points, further k-points of its own for the field's response): 24 s on 4 vCPUs (AMD EPYC).", "phonopy, phonon spectrum and thermal properties from given force constants (4 atoms): 2 s on 4 vCPUs (AMD EPYC).", "phonopy, phonon density of states from given force constants (4 atoms): 2 s on 4 vCPUs (AMD EPYC).", "phonopy, phonon dispersion from given force constants (4 atoms): 1 s on 4 vCPUs (AMD EPYC).", "Together these used 1.8 vCPU-hours."]}}